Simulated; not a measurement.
{"material": "amorphous Zr₅₀Bi₃₀Ti₂₀ oxide", "nominal_atomic_percent": {"Bi": 10.53, "O": 64.91, "Ti": 7.02, "Zr": 17.54}, "how_its_cells_were_made": "The learned potential PET-MAD-S 1.6 cooled 6 melts of about 98 atoms (starting temperature 3800 to 4300 K) at 83 to 94 K/ps, with its pressure corrected to DFT's, to 45% of their starting temperature, and then to 300 K in a few ps. VASP, in r²SCAN+rVV10 without spin, then relaxed each glass's atoms and volume at 0 K. Springs kept the hot anions from pairing. So fast a quench leaves more disorder than a real glass has, and the composition may really crystallise or unmix.", "cell": "Number 4 of 5. One cell's values scatter about the glass's.", "atoms_in_the_cell": {"Bi": 10, "O": 63, "Ti": 7, "Zr": 17}, "structure": {"method": "A learned potential's quench, last relaxed in r²SCAN+rVV10 by our DFT code.", "cubic_cell_side_angstrom": 11.103, "positions_angstrom": {"Bi": [[4.0, 0.79, 10.75], [0.39, 4.87, 6.81], [5.94, 1.33, 5.1], [3.68, 8.3, 0.37], [0.97, 3.1, 2.16], [7.12, 7.84, 2.78], [2.77, 8.89, 3.66], [5.94, 5.48, 9.61], [3.96, 3.05, 7.88], [4.26, 4.47, 1.4]], "O": [[0.95, 7.64, 2.95], [2.54, 4.65, 2.63], [10.75, 10.4, 1.8], [7.68, 10.66, 10.18], [5.11, 4.75, 5.41], [1.74, 9.52, 5.39], [10.83, 1.18, 3.7], [8.54, 0.86, 4.83], [9.77, 6.58, 0.87], [5.82, 7.57, 9.11], [3.91, 5.95, 10.88], [9.79, 5.14, 9.42], [2.49, 2.72, 0.57], [6.64, 10.38, 5.08], [9.71, 2.76, 6.73], [10.98, 2.71, 9.1], [3.06, 8.03, 9.5], [6.34, 1.66, 0.18], [8.06, 3.09, 9.0], [6.84, 7.27, 5.58], [6.51, 9.53, 7.38], [8.72, 0.43, 7.81], [2.89, 10.16, 8.14], [6.26, 3.15, 2.74], [11.1, 4.15, 4.79], [2.49, 1.52, 9.29], [4.91, 8.83, 4.04], [9.06, 8.46, 6.71], [10.97, 0.03, 9.88], [10.07, 9.99, 5.09], [9.04, 8.83, 2.86], [9.28, 8.87, 11.0], [2.16, 6.49, 7.53], [8.1, 5.87, 3.08], [0.0, 5.1, 2.45], [2.61, 10.2, 10.99], [1.05, 6.04, 10.09], [0.28, 6.77, 5.58], [0.65, 8.41, 11.04], [6.87, 7.6, 0.73], [5.2, 9.5, 10.61], [0.12, 8.12, 8.42], [2.36, 4.09, 9.03], [2.29, 4.8, 5.63], [4.34, 8.15, 6.71], [1.11, 1.65, 6.66], [8.46, 0.48, 2.06], [5.26, 3.01, 9.45], [0.44, 10.41, 7.49], [6.5, 2.11, 7.04], [5.34, 5.85, 2.63], [8.94, 1.75, 10.89], [7.82, 3.61, 5.04], [5.16, 0.32, 8.93], [4.34, 5.32, 8.16], [9.15, 5.59, 6.67], [6.9, 5.4, 7.67], [9.23, 3.27, 2.72], [4.04, 0.58, 5.79], [8.36, 4.18, 0.55], [2.98, 6.98, 4.46], [8.43, 7.36, 8.99], [0.02, 3.45, 0.28]], "Ti": [[8.04, 6.87, 7.16], [9.32, 5.08, 1.93], [2.58, 6.09, 9.26], [9.71, 10.9, 3.42], [9.55, 3.57, 10.2], [5.74, 8.73, 5.66], [1.51, 2.9, 10.09]], "Zr": [[4.74, 9.3, 8.49], [1.28, 5.79, 3.97], [10.65, 8.31, 1.68], [7.3, 8.64, 10.23], [3.74, 6.1, 6.2], [10.33, 7.05, 9.96], [6.94, 1.35, 9.36], [9.7, 2.64, 4.65], [7.71, 2.31, 1.47], [10.65, 1.16, 7.9], [8.31, 10.36, 6.27], [2.27, 0.06, 6.51], [1.26, 9.63, 9.44], [6.43, 4.75, 3.94], [9.49, 10.93, 0.17], [7.91, 3.75, 7.07], [11.08, 8.6, 6.37]]}}, "density": {"method": "The volume that VASP's r²SCAN+rVV10 gave after the learned potential's quench.", "known_error": "It was 4% from the measured density (root mean square) in 45 oxide glasses and dense films.", "g_per_cm3": 6.05}, "thermal_conductivity": {"method": "Calculated by the harmonic theory of Allen and Feldman, in r²SCAN+rVV10 without spin, by our plane-wave PAW DFT code. That relaxed the cell's atoms again at its volume, to 0.003 eV/Å, and found its force constants by perturbation theory, at 500 eV and Γ. They were interpolated to 4×4×4 wavevectors, with the long-ranged forces of the Born charges. A mode's diffusivity sums its couplings to the others by the heat flux, and we gave that sum's delta function a Gaussian's standard deviation of 1.1 meV, which is four spacings of the lower half of the modes. The modes have Bose–Einstein statistics, and the structure is frozen at every temperature. Anharmonicity, the long free paths of sound waves, any electrons' heat and a film's interfaces are left out.", "known_error": "It usually reads low, and it failed its check on films. For about 55 bulk oxide glasses at room temperature, it gave a median 0.8 of the measured value, and 0.65 to 1.1 for eight in ten. About a quarter of those were measured as diffusivities, which we multiplied by our own heat capacities. For 19 oxide and nitride films the median was 0.8 too, but that range was 0.5 to 1.6, and it predicted the changes between one laboratory's films no better than assuming none. In–Zn and In–Ga–Zn oxides read 0.45 to 0.75, and no oxide of Hf or Zr could be checked. Other temperatures are nearly unchecked, and the cold values can be much lower still, as Si₃N₄'s was at 100 K.", "at_300_k_w_per_m_k": 0.766, "along_x_y_and_z_at_300_k_w_per_m_k": [0.788, 0.789, 0.722], "by_temperature_w_per_m_k": {"100 K": 0.362, "150 K": 0.515, "200 K": 0.628, "250 K": 0.709, "300 K": 0.766, "400 K": 0.837, "500 K": 0.876, "600 K": 0.899}}, "dielectric_response": {"method": "Perturbation theory in r²SCAN+rVV10 by our DFT code, on a shifted 2×2×2 mesh, with the ions' part from the harmonic modes at Γ. One soft mode can dominate that part in a cell.", "known_error": "These weren't themselves checked against measurements. In 356 oxide cells both constants were a median 2% above those of a method in VASP, whose static constant erred by about 25% against measured oxides. That one was 1.6 to 1.8 times too high for five of nine films with much La or Zr, and only 0.4 to 0.6 of the four highest measured constants, those of Nb₂O₅, SrTa₂O₆, LaLuO₃ and a bismuth borate.", "electronic_dielectric_constant": 4.85, "static_dielectric_constant": 25.6, "mean_born_charges_e": {"Bi": 4.02, "O": -2.6, "Ti": 4.89, "Zr": 5.26}}, "notes_on_the_results": {"remarks": ["One melt gave no relaxation. The relaxation stalled."]}, "run_times": ["r²SCAN+rVV10 relaxation, perturbation theory with a field and Allen–Feldman sums in our DFT code (97 atoms): 512 s on 16 vCPUs (AMD EPYC)."]}